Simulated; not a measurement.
{"material": "amorphous Si₆₁H₃₄C₅ at 2.059 g/cm³", "family": "covalent amorphous films", "design": {"base": "Si", "second": "H", "second_percent": 34, "third": "C", "third_percent": 5, "fourth": null, "fourth_percent": 0, "packing": 95}, "nominal_atomic_percent": {"C": 5.0, "H": 34.0, "Si": 61.0}, "method": "One cell of this glass, which learned potentials quenched from the melt and DFT then relaxed. One cell's values scatter about the glass's. Springs hindered gas molecules from forming while it was hot, and where there is Si they also hinder any O from bonding to C or H. The density is an input. So fast a quench leaves far more dangling bonds than a real film has, and the composition may really crystallise or unmix. VASP then calculated the cells in r²SCAN+rVV10 at one k-point, without spin. A cell counts as relaxed if no force is over 0.15 eV/Å. A learned potential proposes how the ions follow a strain or a field, and directions in which it slides are pinned. That can leave one cell's modulus a fifth too high. The moduli are Voigt's averages, an upper bound. Neighbours are counted within 0.4 Å of the sum of their covalent radii but not across four-membered rings, and their means are over the atoms other than hydrogen. The mean bond length averages each kind of bond's median, and leaves out bonds to hydrogen. The formation energy is from the elements' crystals and molecules, whose runs had their own cutoff and k-meshes, with no correction. The electrons' responses are plain r²SCAN's. The spectrum is of independent electrons on a finer mesh, with the empty bands raised by HSE06's shift. The index is at 633 nm, from ε∞ in a finite field, with that spectrum's dispersion. A defect's absorption can pull a cell's index below √ε∞.", "check_against_measurements": {"summary": "Against measurements on deposited films, at their measured densities, this method's mean error, and its root-mean-square error in a change, were: Young's modulus 15% high and 31% (9 cases, and 4 with no value); index 31% high and 76% (10 cases, and 7 with no value); dielectric constant κ 4% low and 23% (13 cases, and 1 with no value). Over amorphous materials of all sorts, they were 1% high and 2% for 50 bond lengths, and 1% high and 13% for 53 coordination numbers. The index did no better than predicting no change. No formation energy or thermal conductivity was compared.", "properties": {"Young's modulus": {"bar": "missed, with an error in a change of 31%, against a bar of 22% and 143% for predicting no change", "least_change_taken_as_resolved": "37%"}, "dielectric constant κ": {"bar": "missed, with an error in a change of 23%, against a bar of 15% and 40% for predicting no change", "least_change_taken_as_resolved": "27%"}, "mean bond length": {"bar": "missed, with an error in a change of 2.7% among films, against a bar of 2% and 22% for predicting no change", "least_change_taken_as_resolved": "4%"}, "mean coordination number": {"bar": "missed, with an error in a change of 13% (15% among films), against a bar of 10% and 69% for predicting no change", "least_change_taken_as_resolved": "17%"}}, "failed": {"refractive index": "an error in a change of 76%, against a bar of 3.5% and 18% for predicting no change"}}, "caution": "Some of these results are doubtful; see the notes after them.", "atoms_in_the_cell": {"C": 6, "H": 44, "Si": 79}, "density_g_per_cm3": 2.059, "youngs_modulus_gpa": 86.911, "mean_coordination": 3.988, "mean_bond_length_angstrom": 2.329, "formation_energy_ev_per_atom": 0.12, "pressure_gpa": 3.461, "bulk_modulus_gpa": 64.175, "shear_modulus_gpa": 34.102, "failures": [], "structure_from_the_learned_potential": {"cubic_cell_side_angstrom": 12.349, "positions_angstrom": {"C": [[0.567, 0.902, 10.752], [1.134, 10.624, 12.189], [1.709, 1.515, 6.271], [2.065, 1.087, 2.33], [4.59, 11.52, 5.691], [3.143, 12.284, 8.873]], "H": [[0.758, 1.792, 10.164], [3.849, 2.265, 8.519], [2.531, 0.861, 6.533], [5.012, 0.88, 10.678], [4.617, 1.392, 1.197], [4.76, 10.267, 8.996], [1.835, 3.542, 4.198], [2.735, 9.889, 7.982], [1.958, 3.119, 8.795], [2.921, 0.505, 2.666], [6.193, 10.412, 7.627], [4.741, 12.199, 6.527], [1.046, 0.056, 10.286], [2.548, 0.838, 8.932], [11.803, 0.229, 1.116], [2.054, 2.542, 6.314], [8.323, 11.609, 8.935], [6.359, 0.175, 8.561], [1.862, 0.851, 1.288], [2.237, 8.275, 9.564], [0.897, 1.375, 6.978], [0.984, 10.864, 8.937], [1.191, 0.843, 2.934], [4.193, 0.19, 8.864], [2.331, 10.959, 3.877], [1.229, 11.273, 6.565], [3.508, 3.066, 0.721], [0.247, 11.24, 12.284], [2.286, 2.147, 2.427], [1.115, 10.149, 11.206], [11.849, 0.712, 10.808], [0.971, 1.037, 11.748], [1.365, 1.279, 5.268], [3.746, 9.452, 10.952], [4.145, 10.592, 6.047], [3.876, 12.053, 0.086], [3.002, 1.925, 11.054], [2.013, 11.262, 12.241], [3.524, 1.848, 4.794], [2.913, 11.749, 7.963], [2.919, 11.644, 9.722], [5.55, 11.302, 5.228], [6.262, 12.282, 0.058], [3.934, 11.978, 4.955]], "Si": [[6.116, 7.691, 6.342], [1.177, 9.311, 1.153], [5.81, 2.212, 1.494], [11.1, 2.959, 4.663], [5.342, 8.19, 4.243], [4.862, 6.534, 10.091], [5.276, 3.924, 2.933], [10.267, 9.458, 9.487], [7.087, 0.751, 2.784], [3.931, 5.717, 2.397], [0.644, 4.318, 4.634], [9.588, 7.074, 4.512], [8.019, 1.886, 10.705], [2.64, 8.425, 7.957], [6.82, 1.936, 4.778], [4.807, 7.652, 1.326], [8.119, 1.846, 6.683], [2.603, 7.637, 0.42], [11.533, 10.762, 3.892], [7.975, 5.166, 0.151], [11.152, 2.705, 8.407], [7.486, 7.523, 3.488], [0.259, 11.041, 7.662], [1.82, 5.668, 1.423], [4.482, 7.094, 7.856], [6.555, 10.91, 2.234], [5.107, 3.02, 8.634], [3.553, 6.74, 4.443], [10.457, 9.159, 5.376], [11.022, 0.357, 7.997], [10.383, 8.265, 11.463], [11.215, 3.242, 0.001], [11.319, 8.491, 1.212], [5.022, 10.02, 10.427], [8.594, 10.453, 5.627], [9.135, 0.097, 11.662], [10.909, 6.422, 10.224], [9.299, 6.514, 8.513], [9.219, 5.595, 6.4], [1.002, 4.23, 12.119], [1.502, 7.906, 4.506], [3.067, 3.264, 11.677], [7.312, 4.179, 4.027], [10.04, 10.173, 2.185], [5.13, 4.088, 6.617], [9.678, 11.671, 9.559], [10.762, 6.594, 2.486], [10.653, 1.097, 0.772], [6.527, 8.262, 10.534], [9.891, 3.39, 6.594], [6.916, 1.552, 8.662], [9.537, 0.124, 6.219], [1.343, 9.971, 3.399], [9.95, 3.142, 10.345], [4.957, 4.229, 10.624], [9.388, 3.534, 3.146], [7.249, 9.49, 7.156], [0.509, 6.168, 3.259], [2.57, 7.029, 10.564], [0.77, 3.982, 8.56], [9.329, 1.246, 2.65], [6.937, 5.473, 5.972], [4.706, 2.723, 4.823], [8.94, 5.184, 10.351], [4.56, 9.654, 2.592], [0.72, 5.563, 10.256], [9.964, 4.748, 1.297], [7.112, 7.075, 1.2], [8.302, 10.74, 0.663], [0.837, 7.592, 6.786], [1.163, 5.257, 6.701], [6.669, 3.313, 11.99], [8.216, 8.497, 8.942], [5.077, 12.053, 11.57], [10.785, 0.619, 4.352], [11.473, 9.034, 7.464], [8.159, 8.572, 12.162], [3.44, 5.586, 6.468], [8.118, 9.777, 3.466]]}}, "structure_relaxed_by_dft": {"cubic_cell_side_angstrom": 12.349, "positions_angstrom": {"C": [[0.608, 0.909, 10.75], [1.159, 10.654, 12.211], [1.642, 1.508, 6.199], [2.063, 1.094, 2.326], [4.661, 11.523, 5.661], [3.158, 12.247, 8.718]], "H": [[0.72, 1.824, 10.175], [3.844, 2.245, 8.623], [2.414, 0.782, 6.432], [4.822, 0.85, 10.657], [4.633, 1.37, 1.145], [4.771, 10.24, 8.964], [1.833, 3.549, 4.204], [2.73, 9.861, 7.992], [1.983, 3.09, 8.78], [2.939, 0.61, 2.761], [6.192, 10.413, 7.641], [4.835, 12.251, 6.455], [1.228, 0.133, 10.32], [2.513, 0.772, 8.734], [11.834, 0.227, 1.145], [2.049, 2.509, 6.335], [8.306, 11.651, 8.904], [6.345, 0.17, 8.642], [1.975, 0.793, 1.281], [2.152, 8.301, 9.598], [0.795, 1.364, 6.867], [0.992, 10.848, 8.965], [1.166, 0.79, 2.869], [4.199, 0.199, 8.718], [2.259, 11.025, 3.987], [1.219, 11.215, 6.562], [3.529, 3.072, 0.787], [0.291, 11.302, 12.315], [2.176, 2.177, 2.386], [1.094, 10.154, 11.238], [11.917, 0.581, 10.734], [0.918, 1.092, 11.776], [1.32, 1.377, 5.166], [3.72, 9.47, 10.931], [4.217, 10.616, 6.08], [4.031, 11.932, 0.209], [2.99, 1.931, 11.098], [2.065, 11.264, 12.226], [3.508, 1.834, 4.86], [2.966, 11.665, 7.824], [2.951, 11.629, 9.592], [5.612, 11.267, 5.191], [6.393, 12.334, 12.18], [3.992, 11.944, 4.91]], "Si": [[6.083, 7.691, 6.328], [1.193, 9.349, 1.198], [5.8, 2.201, 1.511], [11.07, 2.973, 4.656], [5.322, 8.216, 4.225], [4.894, 6.54, 10.127], [5.227, 3.903, 2.955], [10.24, 9.479, 9.515], [7.09, 0.723, 2.779], [3.918, 5.721, 2.448], [0.639, 4.324, 4.639], [9.572, 7.082, 4.507], [8.038, 1.907, 10.737], [2.625, 8.395, 8.003], [6.821, 1.917, 4.778], [4.811, 7.663, 1.369], [8.103, 1.833, 6.699], [2.625, 7.677, 0.435], [11.502, 10.748, 3.904], [7.975, 5.177, 0.164], [11.151, 2.698, 8.414], [7.455, 7.5, 3.506], [0.264, 11.026, 7.685], [1.828, 5.708, 1.447], [4.494, 7.101, 7.893], [6.536, 10.892, 2.202], [5.102, 3.011, 8.692], [3.548, 6.748, 4.485], [10.421, 9.165, 5.397], [11.031, 0.346, 7.985], [10.398, 8.263, 11.472], [11.239, 3.248, 0.023], [11.337, 8.496, 1.222], [5.013, 10.013, 10.404], [8.551, 10.455, 5.607], [9.15, 0.108, 11.661], [10.946, 6.446, 10.19], [9.315, 6.505, 8.504], [9.207, 5.592, 6.396], [1.013, 4.264, 12.156], [1.495, 7.923, 4.536], [3.074, 3.263, 11.742], [7.274, 4.155, 4.034], [10.021, 10.164, 2.186], [5.12, 4.072, 6.663], [9.66, 11.692, 9.538], [10.756, 6.607, 2.487], [10.686, 1.09, 0.773], [6.546, 8.277, 10.537], [9.871, 3.388, 6.612], [6.919, 1.547, 8.7], [9.532, 0.118, 6.212], [1.343, 10.0, 3.44], [9.974, 3.146, 10.365], [4.953, 4.237, 10.677], [9.36, 3.552, 3.145], [7.236, 9.478, 7.155], [0.498, 6.19, 3.274], [2.583, 7.031, 10.568], [0.788, 3.952, 8.562], [9.317, 1.262, 2.618], [6.91, 5.464, 5.981], [4.697, 2.695, 4.861], [8.988, 5.201, 10.379], [4.499, 9.71, 2.588], [0.732, 5.543, 10.255], [9.969, 4.759, 1.3], [7.112, 7.082, 1.213], [8.31, 10.76, 0.661], [0.805, 7.594, 6.814], [1.156, 5.259, 6.716], [6.675, 3.314, 12.028], [8.222, 8.485, 8.919], [5.102, 12.042, 11.537], [10.751, 0.623, 4.326], [11.434, 9.034, 7.488], [8.174, 8.573, 12.175], [3.44, 5.593, 6.506], [8.081, 9.751, 3.444]]}}, "notes_on_the_results": {"known_limit": "A later test found that the cells of amorphous Si₆₁H₃₄C₅ at 2.059 g/cm³ (a packing of 95) have partly unmixed. On average, Si is 96% of the atoms in a cell's richer half and 38% in the other, where a random mix would give about 68% and 54%. The means over the cells may therefore depend on their size, and needn't be a uniform film's. "}, "run_times": ["melt and quenches on learned NEPs in LAMMPS, and an anneal on PET-MAD-S 1.6, 6 runs (129 to 130 atoms): 3,305 to 3,348 s each on 4 vCPUs (Intel Xeon).", "r²SCAN+rVV10 relaxation in VASP, 6 runs (129 to 130 atoms): 515 to 1,838 s each on 16 vCPUs (AMD EPYC, Intel Xeon).", "r²SCAN response to a field in VASP, 4 runs (129 to 130 atoms): 1,172 to 4,075 s each on 16 vCPUs (AMD EPYC, Intel Xeon).", "r²SCAN+rVV10 force constants in VASP, 4 runs (129 to 130 atoms): 828 to 1,260 s each on 16 vCPUs (AMD EPYC).", "r²SCAN+rVV10 elastic constants in VASP, 6 runs (129 to 130 atoms): 975 to 1,448 s each on 16 vCPUs (AMD EPYC, Intel Xeon).", "HSE06 levels in VASP, 4 runs (129 to 130 atoms): 92 to 150 s each on 16 vCPUs (AMD EPYC, Intel Xeon).", "r²SCAN optical spectrum in VASP, 4 runs (129 to 130 atoms): 490 to 722 s each on 16 vCPUs (AMD EPYC)."]}